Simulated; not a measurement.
{"formula": "Sc3NS2", "space_group": "Immm", "property": "relaxed structure and formation energy", "method": {"name": "r²SCAN", "program": "dft", "known_error": "On compounds other than oxides and halides in our tests, it missed measured formation enthalpies by 0.06 eV per atom and volumes by 1.6% on average. Its competing phases and elements may have used any of our builds. Put on one zero, their energies agreed within 0.13 meV per atom in nine of ten, but about one magnetic run in fifty ended in another state."}, "notes": ["A learned potential took the relaxation's first steps, and DFT finished it. No distortion of lower symmetry was looked for, except any that an order of spins or orbitals brings, so the crystal may be unstable against one.", "The hull is built from a list of measured and predicted phases of these elements, in the same method. Most of those were relaxed by a learned potential and then loosely by DFT, which in a few left the potential's cell as it was.", "In our tests the cohesive energies of 22 transition metals missed by 0.4 eV per atom on average, and a compound carries its elements' errors in proportion.", "The states at the Fermi level are averaged over about 0.1 eV.", "A label such as Sc1 counts that element's sites, in the structure's order.", "The formation energy is relative to hcp Sc (ferromagnetic in r²SCAN, unlike the real metal; the moments lower that metal by about 40 meV per Sc atom), N₂ molecules and orthorhombic S₈.", "Our list of phases has no other structure of this formula, so none was compared."], "structure": {"cell": {"a": 3.422, "b": 5.01, "c": 10.883}, "sites": [["Sc", "2a", 0, 0, 0], ["Sc", "4i", 0, 0, 0.3654], ["N", "2d", 0.5, 0, 0.5], ["S", "4j", 0.5, 0, 0.1743]], "relaxed_in": "r²SCAN", "before_relaxation": {"source": "a calculated one from the Alexandria database", "space_group": "Immm", "cell": {"a": 3.425, "b": 5.015, "c": 10.962}, "sites": [["Sc", "2a", 0, 0, 0], ["Sc", "4i", 0, 0, 0.3656], ["N", "2d", 0.5, 0, 0.5], ["S", "4j", 0.5, 0, 0.174]]}}, "values": {"formation_energy_eV_per_atom": -2.037, "energy_above_hull_meV_per_atom": 105, "cohesive_energy_eV_per_atom": 5.83, "band_gap_eV": 0.0, "states_at_fermi_level_per_eV_per_atom": 0.4, "unenhanced_sommerfeld_coefficient_mJ_per_K2_per_mol_of_atoms": 0.95, "density_g_per_cm3": 3.79, "volume_Å3_per_atom": 15.55, "magnetic_order": "none", "dimensions_of_bonding": 3, "is_polar": false, "nearest_neighbours_Å": {"Sc–N": 2.25, "Sc–S": 2.54}, "neighbours": {"Sc1": "2 N at 2.50 Å, 4 S at 2.55 Å and 10 Sc (8 at 3.37 and 2 at 3.42 Å) [ScN₂S₄ octahedron, angles 84 to 96°]", "Sc2": "2 N at 2.25 Å (99° apart), 4 S (2 at 2.54 and 2 at 2.69 Å) and 7 Sc (1 at 2.93, 4 at 3.37 and 2 at 3.42 Å) [ScN₂S₄ octahedron, angles 79 to 99°]", "N": "6 Sc (4 at 2.25 and 2 at 2.50 Å)", "S": "6 Sc (2 at 2.54, 2 at 2.55 and 2 at 2.69 Å)"}, "lowest_mixture_of_other_formulas": [{"formula": "ScS", "space_group": "P6_3/mmc", "share_of_atoms": 0.667, "formation_energy_eV_per_atom": -2.123, "structure_is_by_analogy": true}, {"formula": "ScN", "space_group": "Fm-3m", "share_of_atoms": 0.333, "formation_energy_eV_per_atom": -2.18, "structure_is_from": "the Materials Project"}], "energy_above_that_mixture_meV_per_atom": 105}, "notes_on_the_results": {"notes": ["Through its 2 N and 4 S, each Sc shares edges with 12 Sc, and corners with 6 Sc (Sc–N/S–Sc 160 to 180°).", "No lower state came from starting with parallel or opposed spins."]}, "run_times": {"relaxation_and_ground_state": ["The learned potential PET-MAD, first guess at the structure, which DFT may not use (6 atoms): 13 s on 4 vCPUs (AMD EPYC).", "r²SCAN single point, 12 runs: from 6 s (6 atoms, 480 k-points, light settings) to 15 s (6 atoms, 320 k-points, spin-polarised, light settings) on 4 vCPUs (Intel Xeon), summing to 2.1 min.", "r²SCAN single point, 3 runs (12 atoms, spin-polarised, light settings): from 4 s to 8 s (both of those: 216 k-points) on 16 vCPUs, summing to 20 s.", "r²SCAN relaxation (6 atoms, 432 k-points, 5 steps): 12 s on 4 vCPUs (Intel Xeon).", "r²SCAN relaxation (6 atoms, 960 k-points, 3 steps): 5 s on 16 vCPUs (AMD EPYC).", "r²SCAN single point with band energies (6 atoms, 480 k-points, bands at 408 k-points): 6 s on 16 vCPUs (Intel Xeon).", "Together these used 18 vCPU-minutes."]}}